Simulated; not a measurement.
{"formula": "Sr5CaTe6", "space_group": "C2/m", "property": "refractive index and optical absorption", "method": {"name": "r²SCAN+rVV10 by independent particles, moved to HSE06's gap, without excitons, local fields, phonons or spin–orbit coupling", "program": "dft", "known_error": "In our tests on 54 crystals with direct gaps over 1.2 eV, it missed the refractive index measured below the gap by 3% on average, while Abbe numbers were about a quarter too high, and absorption near the edge was often only half the measured."}, "notes": ["If p, d or f levels of Te form a band edge, spin–orbit coupling mixes them, which can brighten a weak or forbidden transition, though not one that parity forbids.", "The onsets share the error of HSE06's gap. In our tests on 150 semiconductors to which it gave 1 to 4 eV, HSE06 missed the measured gap by 0.3 eV on average, and was up to about 1 eV too narrow in ionic ones.", "Coordinates of k are in the reciprocal axes of the conventional cell.", "The remaining notes are on the crystal's structure and ground state.", "The gap in r²SCAN+rVV10 is typically 20 to 30% too narrow, by our tests.", "With spin–orbit coupling a gap in r²SCAN+rVV10 is usually too narrow, so it needn't be nearer the real one than the gap without."], "caution": "Some of these results are doubtful; see the notes after them.", "values": {"refractive_index_at_long_wavelengths": 2.34, "electronic_permittivity": 5.49, "refractive_index_at_589_nm": 2.51, "birefringence_at_long_wavelengths": 0.0, "birefringence_at_589_nm": 0.0, "abbe_number": null, "onset_of_direct_absorption_at_1_per_μm_eV": 3.23, "onset_above_band_gap_eV": 0.82, "onset_of_direct_absorption_at_10_per_μm_eV": 3.35, "direct_absorption_at_589_nm_per_μm": 0, "efficiency_of_an_ideal_solar_cell_0.5_μm_thick_by_direct_absorption_percent": 1.9}, "structure": {"cell": {"a": 8.102, "b": 14.033, "c": 8.101, "beta": 109.48}, "sites": [["Sr", "2a", 0, 0, 0], ["Sr", "4g", 0, 0.3318, 0], ["Sr", "4h", 0, 0.1662, 0.5], ["Ca", "2d", 0, 0.5, 0.5], ["Te", "4i", 0.2561, 0, 0.7462], ["Te", "8j", 0.2449, 0.3368, 0.7455]], "relaxed_in": "r²SCAN+rVV10", "starting_structure": "a calculated one from the Alexandria database"}, "ground_state": {"method": "r²SCAN+rVV10", "program": "dft", "energy_above_hull_meV_per_atom": 6, "magnetic_order": "none"}, "notes_on_the_results": {"notes": ["Every transition is moved up by 0.40 eV, which makes the least direct gap 3.04 eV, as in HSE06. The band gap in HSE06 is 2.42 eV, and without phonons nothing is absorbed between the two.", "The transition across r²SCAN+rVV10's least direct gap, at a point near k = (0, 0.8, 0), is forbidden or nearly so: its Kane energy 2|p|²/m is under 0.01 eV. The first transition at that point whose mean Kane energy is 1 eV or more lies 0.34 eV higher.", "The polarisations' onsets lie close together: their spread, from where one reaches 1 per μm to where all do, is 0.01 eV.", "Up to 10 eV, the mean ε₂, smoothed, has a peak of 9.3 at 5.8 eV.", "The index rises by 0.1519 from 656 to 486 nm, for an Abbe number of 10.0, which doesn't count, since with phonons the crystal would absorb some of that light across its indirect gap.", "Sunlight (AM1.5G) offers 7.3 mA/cm² above the band gap of 2.42 eV, of which a film 500 nm thick on a mirror, with no reflection at its front, absorbs 1.0 by direct transitions. With only the radiative loss of a perfect absorber with that gap, a film's efficiency would be 1.9%. With so indirect a gap a real film also absorbs with a phonon's help, as silicon does, and could be far more efficient.", "Spin–orbit coupling, which is left out, narrows the least direct gap by 0.21 eV, and may move the onsets by as much. A solar cell's efficiency could be far from this one."]}, "run_times": {"this_property": ["HSE06 single point with band energies (12 atoms, 3×3×3 k-mesh, bands at 5 k-points): 27 s on 16 vCPUs (AMD EPYC).", "r²SCAN+rVV10 single point with independent-particle optics, 2 runs (12 atoms, 36 k-points): 47 s (1 k-point for the optics, 60 empty bands) and 15 min (104 empty bands) on 4 vCPUs (AMD EPYC).", "Together these used 70 vCPU-minutes."]}}